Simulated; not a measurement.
{"formula": "Eu2VO4", "space_group": "C2/m", "property": "plasma frequency and Fermi velocity", "method": {"name": "r²SCAN+U (U = 1 eV on V)", "program": "The DFT code and BoltzTraP2 26.3.1", "known_error": "In our tests on 28 metals, its plasma frequencies missed the measured ones by 13% in the median and were mostly too high, most of all in the magnets Fe and FeSn, at 1.7 and 2.6 times the measured."}, "notes": ["BoltzTraP2 interpolated the bands from 12776 irreducible k-points. The sums over the Fermi surface are at 300 K, without spin–orbit coupling. The plasma frequency is Drude's, unscreened. All electrons are taken to have one mean free path λ, which isn't calculated. Correlations that make electrons heavier are left out.", "These figures depend on the U, and this method can leave a real Mott insulator metallic.", "These are the figures of the magnetic order that is given, and can change much with that order.", "The remaining notes are on the crystal's structure and ground state.", "r²SCAN can make the volume of a compound of divalent Eu 5% too small.", "r²SCAN+U can choose the wrong magnetic order, or give one to a crystal that really has none.", "With a U, an order of the d orbitals can distort a crystal far more than it really does."], "caution": "Some of these results are doubtful; see the notes after them.", "structure": {"cell": {"a": 13.006, "b": 3.769, "c": 3.855, "beta": 106.98}, "sites": [["Eu", "4i", 0.3555, 0, 0.3544], ["V", "2a", 0, 0, 0], ["O", "2b", 0, 0.5, 0], ["O", "2c", 0, 0, 0.5], ["O", "4i", 0.1677, 0, 0.1689]], "relaxed_in": "r²SCAN+U (U = 1 eV on V)", "starting_structure": "a measured one from the Crystallography Open Database"}, "values": {"plasma_frequency_eV": 1.3, "rms_fermi_velocity_1e5_m_per_s": 0.85, "resistivity_times_mean_free_path_1e-16_ohm_m2": 30.6, "lowest_plasma_frequency_eV": 0.56, "highest_plasma_frequency_eV": 1.94, "resistivity_times_mean_free_path_along_best_axis_1e-16_ohm_m2": 15.5, "resistivity_times_mean_free_path_along_worst_axis_1e-16_ohm_m2": 109, "spin_polarisation_of_current_percent": 100}, "ground_state": {"method": "r²SCAN+U", "program": "dft", "energy_above_hull_meV_per_atom": 0, "magnetic_order": "ferromagnetic", "kind_of_order_is_decided_in_this_method": false}, "notes_on_the_results": {"notes": ["The plasma frequency is 1.94 eV along b, 0.97 along c and 0.56 normal to the bc plane, with a root mean square of 1.30.", "The resistivity times λ is 15.5 × 10⁻¹⁶ Ω m² along b, 40.9 along c and 109 normal to the bc plane, with a harmonic mean of 30.6.", "The mean plasma frequency is 1.30 eV for the majority spin and 0.00 eV for the minority spin, which add in squares. In these sums the two spins have 1.14 and 0.00 states per eV and atom. With one relaxation time, the current's spin polarisation is 100%, in favour of the majority spin.", "r²SCAN+U puts europium's filled 4f states too high, so the real crystal may be a semiconductor, with no Fermi surface.", "The remaining notes are on the crystal's structure and ground state.", "The crystal's structure is within 0.1 Å of space group I4/mmm.", "The crystal's relaxation began in space group I4/mmm with 7 atoms in the primitive cell, and didn't keep that symmetry.", "Learned potentials relaxed some other structures of this formula and put them higher, and DFT didn't calculate them, so one may still be lower.", "The lowest calculated mixture of competing phases rests on the fitted energy of V, with which that metal's compounds are usually off by 0.1 eV for each of its atoms, and seldom by over 0.3. Alloys and other metal-rich compounds of V are left out in r²SCAN+U, and one of them might lower the mixture.", "The magnetic order is undecided, since an order that lay near or below parallel spins in rougher runs has no final run on this structure.", "Relaxing the crystal in its magnetic order failed or led to another order, so its structure is not its own minimum.", "r²SCAN puts europium's filled 4f states too high, which often closes a gap, and then makes its magnetic order unreliable. In that functional the crystal's electrons nearly fill whole bands, so the real one may well be a semiconductor."]}, "run_times": {"this_property": ["r²SCAN+U single point with band energies, 30 runs (7 atoms, 972 k-points, spin-polarised): from 22 s (bands at 216 k-points) to 43 s (bands at 807 k-points) on 16 vCPUs (AMD EPYC), summing to 16 min.", "BoltzTraP2, band interpolation and Boltzmann transport, 3 runs (7 atoms, 11 bands): from 8 s (216 irreducible k-points) to 13 s (1,614 irreducible k-points) on 4 vCPUs (AMD EPYC), summing to 31 s.", "BoltzTraP2, band interpolation and Boltzmann transport, 2 runs (7 atoms, 11 bands): 77 s (4,730 irreducible k-points) and 11 min (12,776 irreducible k-points) on 32 vCPUs.", "Together these used 11 vCPU-hours."]}}